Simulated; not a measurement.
{"material": "amorphous SiO₂/largely crystalline HfO₂ with an oxide layer of 50% In and 50% Sn", "family": "dipole layers between amorphous silica and largely crystalline hafnia", "design": {"dopant": "Sn", "codopant": "In", "share": 50}, "added_cations_1e14_per_cm2": {"In": 3.63, "Sn": 3.63}, "method": "Learned potentials made this structure. NEP89 quenched the two films, and PET-MAD relaxed them, and then, with every mass set to 25 u, melted the middle of the stack at 5000 K, held it at 3200 K for 4.5 ps, cooled it to 1400 K in 9 ps and then to 100 K, and relaxed it. r²SCAN at 500 eV (PAW, Γ point, dipole correction) then relaxed it for up to 12 steps, towards 0.12 eV/Å. Atoms tagged 0 stayed where the potentials put them, and those tagged 2 moved as one body. The undoped stacks' and crystalline oxides' values were calculated beforehand in the DFT code, with the same PAW files. A threshold shift is the vacuum step of a blank, which is the same stack with a layer of HfO₂, less this stack's.", "check_against_measurements": "This method missed its check: for six elements, differences between mean shifts were 0.32 V off, where 0.25 was allowed and predicting no change gives 0.44. That supports a large change's direction, and not its size. The other quantities are unchecked. No measured shift was compared for In. No measured shift was compared for Sn.", "limits": "There is no silicon channel, gate metal or fixed charge, and the layer was put at the interface by hand. The potentials have no explicit long-range electrostatics. PET-MAD's energies favour large dipoles more than r²SCAN's do, so it probably exaggerates differences between layers. The slab's free faces can set its gap. The melt's height is fixed by an assumed volume for each oxide, which the added thickness mostly repeats.", "note": "This is one small glass. Its step scatters from glass to glass by 0.6 to 1.2 V, depending on the layer, so only the mean of many is a prediction. A state's shares are as the DFT code divides it among the atoms, and another division would give other shares.", "zero_of_the_shifts": "The blank only adds HfO₂ to HfO₂, which should shift nothing, yet its vacuum step lies 0.26 ± 0.05 V from that of the stack with no layer, for an unknown cause. So the zero of these shifts is unsure by about that much, and those from the blank were mostly more negative than the measured ones. This layer's mean shift is negative from the blank and positive from the stack with no layer, so the calculation doesn't show which way it moves a threshold.", "threshold_shift_of_all_cells_V": {"mean": -0.106, "standard_error": 0.069, "cells": 125, "mean_from_the_stack_with_no_layer": 0.149}, "r2SCAN": {"vacuum_step_hafnia_less_silica_eV": -1.557, "slab_gap_eV": 3.618, "highest_filled_state_shares": {"Si": 0.0, "O": 0.96, "Hf": 0.04, "Sn": 0.0, "In": 0.0}, "lowest_empty_state_shares": {"Si": 0.02, "O": 0.57, "Hf": 0.1, "Sn": 0.12, "In": 0.19}, "threshold_shift_V": 0.316, "largest_force_left_eV_per_angstrom": 0.109, "dopants": {"In": {"effective_coordination_number": 4.54, "oxygen_bond_angstrom": 2.082, "share_of_its_oxygens_on_Si": 0.32, "share_of_its_oxygens_on_Hf": 0.74}, "Sn": {"effective_coordination_number": 5.48, "oxygen_bond_angstrom": 2.067, "share_of_its_oxygens_on_Si": 0.53, "share_of_its_oxygens_on_Hf": 0.53}}, "Si_O_Si_bridges": 40, "oxygens_on_one_Si": 16, "O_O_bonds": 0}, "structure_from_the_learned_potentials": {"cell_angstrom": [10.5, 10.5, 29.0], "elements": "Si Si O O O O Si Si O Si Si Si O O Si O O O O O Si Si Si O Si Si O O Si Si O Si O O O O O Si Si O O O O O O O O O O O Si O Si O O O Si O O O Si O O O O O O O O Si Si O O O O O Hf Hf Hf O O O Hf O O O O O Hf O Hf O Hf O O O O Hf O O Hf O Hf Hf Hf O O Hf Hf O Hf O O O O O Hf O O O O O Hf Hf Hf O Hf O Hf O O O O O O Hf O O O O O Hf O Hf O Sn O O O In Sn O In O In O O In O Sn O O Sn O O O", "tags": "1110111010001000001010101001111100010000111001100100101001011110011001011121111112121222212121211222122211121122221211122121211222111122222211211111111111111111111111", "positions_angstrom": [[0.693, 9.524, 11.521], [7.984, 1.179, 9.067], [2.051, 5.817, 9.511], [2.651, 1.291, 7.107], [1.094, 5.484, 15.93], [2.304, 8.772, 17.265], [8.884, 7.458, 10.959], [8.625, 1.405, 5.997], [6.772, 5.295, 14.148], [2.862, 2.906, 7.037], [1.826, 6.92, 8.39], [10.411, 3.842, 5.948], [3.044, 4.099, 11.088], [6.499, 3.457, 7.27], [7.624, 4.631, 7.315], [4.256, 3.054, 6.116], [7.015, 5.874, 6.491], [8.949, 10.359, 5.575], [6.25, 7.936, 14.007], [7.37, 8.236, 5.449], [9.282, 1.236, 11.749], [3.783, 0.12, 7.144], [2.236, 4.206, 9.682], [3.461, 9.398, 6.113], [7.883, 7.734, 13.823], [7.291, 8.768, 8.655], [8.755, 1.414, 7.64], [8.242, 7.027, 12.416], [7.631, 1.23, 13.92], [6.902, 4.1, 10.032], [5.59, 8.312, 16.559], [4.398, 4.855, 11.538], [2.096, 7.242, 5.244], [6.136, 8.044, 7.765], [7.091, 1.838, 5.511], [4.527, 9.828, 13.006], [9.135, 4.276, 6.86], [0.604, 6.722, 5.731], [6.324, 7.329, 6.302], [3.176, 3.6, 8.496], [9.119, 1.108, 14.556], [9.714, 2.715, 12.125], [7.157, 2.504, 9.654], [7.843, 4.937, 8.878], [9.776, 2.42, 5.365], [7.638, 7.951, 10.014], [1.554, 8.397, 8.958], [1.421, 3.504, 6.53], [3.222, 7.095, 7.567], [7.822, 0.808, 12.372], [3.409, 7.758, 6.089], [8.639, 8.682, 7.696], [6.668, 4.087, 13.108], [4.869, 7.239, 5.58], [3.64, 8.398, 10.595], [10.0, 7.893, 5.466], [8.78, 8.806, 6.048], [1.736, 10.266, 10.528], [7.026, 10.352, 8.903], [7.511, 4.269, 11.602], [0.73, 4.208, 16.824], [5.423, 4.737, 10.199], [0.806, 3.513, 9.731], [5.224, 0.85, 6.92], [3.758, 9.966, 8.605], [8.135, 7.055, 15.357], [10.468, 0.233, 12.396], [0.204, 5.249, 5.111], [0.657, 6.54, 7.348], [2.731, 9.296, 9.647], [5.748, 2.313, 6.398], [9.16, 0.926, 10.163], [9.235, 2.075, 19.796], [6.541, 2.516, 20.248], [7.98, 2.512, 23.884], [6.545, 0.487, 14.923], [2.278, 7.119, 15.962], [2.123, 4.287, 19.458], [2.212, 7.769, 19.154], [2.153, 3.478, 17.336], [7.777, 1.285, 17.54], [2.73, 6.016, 23.878], [5.998, 7.64, 18.778], [10.422, 2.515, 23.827], [0.14, 7.608, 18.38], [7.982, 6.01, 23.879], [2.723, 9.516, 23.881], [10.375, 7.767, 21.87], [9.126, 7.764, 23.457], [9.377, 9.744, 16.385], [6.539, 9.512, 22.356], [9.157, 10.012, 19.709], [9.127, 0.761, 23.459], [2.679, 0.584, 19.018], [7.653, 4.258, 22.067], [10.114, 3.347, 16.139], [2.731, 6.276, 17.874], [3.874, 0.763, 23.457], [5.126, 0.762, 21.872], [7.655, 0.759, 22.071], [5.916, 1.43, 16.778], [5.126, 7.761, 21.87], [3.874, 7.765, 23.454], [3.876, 4.264, 23.458], [7.558, 0.815, 19.528], [6.486, 9.537, 20.21], [5.804, 5.922, 17.579], [1.29, 6.017, 22.351], [2.334, 0.229, 17.003], [4.022, 5.835, 15.433], [6.54, 6.011, 22.356], [7.654, 7.763, 22.069], [5.126, 4.262, 21.874], [10.377, 0.763, 21.871], [7.99, 7.868, 18.359], [10.422, 6.016, 23.824], [9.402, 7.896, 16.749], [4.125, 8.398, 19.344], [1.278, 2.648, 20.247], [2.404, 7.767, 22.062], [2.405, 0.766, 22.065], [1.132, 9.296, 20.226], [6.539, 2.509, 22.357], [6.074, 4.279, 19.248], [1.287, 9.516, 22.352], [9.051, 6.058, 20.324], [0.417, 0.751, 19.741], [10.418, 9.516, 23.826], [1.29, 2.515, 22.354], [2.728, 2.516, 23.882], [6.233, 6.12, 20.109], [4.028, 4.137, 19.17], [1.66, 6.078, 20.264], [5.625, 0.665, 18.523], [5.164, 9.512, 23.824], [9.127, 4.26, 23.454], [5.17, 2.512, 23.83], [5.172, 6.016, 23.83], [7.975, 9.512, 23.889], [2.404, 4.265, 22.067], [4.196, 0.438, 16.128], [9.363, 4.176, 19.801], [10.376, 4.261, 21.868], [9.438, 7.93, 19.937], [5.14, 3.892, 12.629], [5.025, 9.465, 14.871], [4.137, 6.289, 12.22], [7.132, 2.776, 13.947], [0.277, 4.58, 18.41], [3.936, 4.564, 17.003], [10.416, 9.805, 14.468], [0.556, 0.948, 17.799], [4.374, 10.445, 19.982], [3.39, 8.149, 14.618], [9.873, 4.286, 10.918], [8.73, 9.082, 13.77], [1.324, 0.363, 15.288], [9.55, 1.471, 16.537], [7.903, 4.219, 18.576], [5.967, 6.494, 15.561], [1.477, 8.69, 12.675], [5.549, 3.28, 17.171], [3.511, 8.18, 12.531], [9.933, 8.702, 10.96], [9.731, 6.196, 10.48], [0.472, 7.967, 15.355]]}, "structure_after_r2SCAN": {"cell_angstrom": [10.5, 10.5, 29.0], "elements": "Si Si O O O O Si Si O Si Si Si O O Si O O O O O Si Si Si O Si Si O O Si Si O Si O O O O O Si Si O O O O O O O O O O O Si O Si O O O Si O O O Si O O O O O O O O Si Si O O O O O Hf Hf Hf O O O Hf O O O O O Hf O Hf O Hf O O O O Hf O O Hf O Hf Hf Hf O O Hf Hf O Hf O O O O O Hf O O O O O Hf Hf Hf O Hf O Hf O O O O O O Hf O O O O O Hf O Hf O Sn O O O In Sn O In O In O O In O Sn O O Sn O O O", "tags": "1110111010001000001010101001111100010000111001100100101001011110011001011121111112121222212121211222122211121122221211122121211222111122222211211111111111111111111111", "positions_angstrom": [[0.782, 9.602, 11.477], [7.996, 1.173, 9.064], [2.084, 5.822, 9.512], [2.651, 1.291, 7.107], [1.493, 5.425, 15.879], [2.716, 8.735, 17.208], [9.007, 7.486, 10.878], [8.625, 1.405, 5.997], [7.021, 5.226, 14.143], [2.862, 2.906, 7.037], [1.826, 6.92, 8.39], [10.411, 3.842, 5.948], [3.109, 4.123, 11.109], [6.499, 3.457, 7.27], [7.624, 4.631, 7.315], [4.256, 3.054, 6.116], [7.015, 5.874, 6.491], [8.949, 10.359, 5.575], [6.585, 7.937, 13.957], [7.37, 8.236, 5.449], [9.394, 1.278, 11.683], [3.783, 0.12, 7.144], [2.284, 4.217, 9.709], [3.461, 9.398, 6.113], [8.214, 7.734, 13.769], [7.291, 8.768, 8.655], [8.755, 1.414, 7.64], [8.49, 6.994, 12.362], [7.884, 1.204, 13.885], [6.933, 4.087, 10.025], [5.958, 8.308, 16.5], [4.474, 4.868, 11.556], [2.096, 7.242, 5.244], [6.136, 8.044, 7.765], [7.091, 1.838, 5.511], [4.808, 9.815, 12.956], [9.135, 4.276, 6.86], [0.604, 6.722, 5.731], [6.324, 7.329, 6.302], [3.176, 3.6, 8.496], [9.38, 1.11, 14.473], [9.736, 2.775, 12.078], [7.165, 2.492, 9.649], [7.843, 4.937, 8.878], [9.776, 2.42, 5.365], [7.699, 7.988, 10.024], [1.564, 8.395, 8.96], [1.421, 3.504, 6.53], [3.222, 7.095, 7.567], [7.984, 0.76, 12.34], [3.409, 7.758, 6.089], [8.639, 8.682, 7.696], [6.797, 4.048, 13.092], [4.869, 7.239, 5.58], [3.647, 8.382, 10.593], [10.0, 7.893, 5.466], [8.78, 8.806, 6.048], [1.83, 10.309, 10.482], [7.026, 10.352, 8.903], [7.58, 4.269, 11.572], [1.157, 4.142, 16.773], [5.467, 4.738, 10.208], [0.858, 3.518, 9.769], [5.224, 0.85, 6.92], [3.758, 9.966, 8.605], [8.482, 7.028, 15.282], [10.615, 0.338, 12.304], [0.204, 5.249, 5.111], [0.657, 6.54, 7.348], [2.754, 9.28, 9.628], [5.748, 2.313, 6.398], [9.222, 0.951, 10.106], [9.702, 2.068, 19.731], [7.044, 2.521, 20.184], [8.486, 2.498, 23.812], [6.884, 0.389, 14.91], [2.648, 7.056, 15.935], [2.566, 4.279, 19.394], [2.66, 7.752, 19.09], [2.597, 3.439, 17.271], [8.2, 1.265, 17.465], [3.236, 6.002, 23.806], [6.45, 7.622, 18.756], [10.928, 2.5, 23.755], [0.575, 7.582, 18.292], [8.488, 5.996, 23.807], [3.23, 9.501, 23.809], [10.882, 7.753, 21.798], [9.633, 7.75, 23.385], [9.762, 9.691, 16.3], [7.046, 9.497, 22.284], [9.617, 9.999, 19.653], [9.634, 0.747, 23.387], [3.113, 0.524, 18.926], [8.159, 4.244, 21.995], [10.545, 3.28, 16.092], [3.137, 6.224, 17.833], [4.38, 0.749, 23.385], [5.632, 0.748, 21.8], [8.161, 0.745, 21.999], [6.322, 1.405, 16.738], [5.633, 7.747, 21.798], [4.38, 7.75, 23.382], [4.382, 4.25, 23.386], [8.036, 0.809, 19.448], [6.949, 9.507, 20.127], [6.228, 5.919, 17.536], [1.797, 6.002, 22.279], [2.715, 0.186, 16.931], [4.406, 5.858, 15.407], [7.046, 5.996, 22.284], [8.16, 7.749, 21.997], [5.632, 4.248, 21.802], [10.884, 0.749, 21.799], [8.43, 7.856, 18.319], [10.929, 6.002, 23.752], [9.788, 7.852, 16.686], [4.57, 8.372, 19.287], [1.792, 2.604, 20.183], [2.91, 7.753, 21.99], [2.911, 0.752, 21.993], [1.59, 9.264, 20.153], [7.045, 2.495, 22.285], [6.515, 4.257, 19.187], [1.794, 9.502, 22.28], [9.51, 6.056, 20.282], [0.886, 0.74, 19.671], [10.924, 9.502, 23.754], [1.797, 2.501, 22.282], [3.235, 2.501, 23.81], [6.7, 6.093, 20.052], [4.472, 4.144, 19.104], [2.11, 6.07, 20.201], [6.045, 0.702, 18.5], [5.671, 9.497, 23.752], [9.633, 4.246, 23.382], [5.677, 2.497, 23.758], [5.679, 6.001, 23.758], [8.482, 9.498, 23.817], [2.911, 4.251, 21.995], [4.57, 0.422, 16.089], [9.785, 4.178, 19.747], [10.883, 4.247, 21.796], [9.918, 7.924, 19.872], [5.244, 3.922, 12.653], [5.358, 9.442, 14.815], [4.23, 6.314, 12.221], [7.244, 2.703, 13.894], [0.714, 4.53, 18.357], [4.368, 4.54, 16.949], [10.82, 9.713, 14.365], [0.96, 0.925, 17.733], [4.816, 10.412, 19.919], [3.659, 8.174, 14.572], [9.902, 4.353, 10.882], [9.108, 9.042, 13.691], [1.638, 0.347, 15.232], [9.972, 1.391, 16.412], [8.346, 4.244, 18.505], [6.345, 6.499, 15.535], [1.593, 8.852, 12.706], [5.986, 3.263, 17.127], [3.696, 8.231, 12.523], [10.065, 8.722, 10.926], [9.818, 6.236, 10.304], [0.85, 7.898, 15.306]]}, "run_times": ["melt and quench of 2 cells with the learned potential PET-MAD, 64 runs (166 atoms): 2,500 to 6,075 s each on 4 vCPUs (AMD EPYC, Intel Xeon).", "r²SCAN relaxation, 127 runs (166 atoms): 131 to 1,155 s each on 16 vCPUs (AMD EPYC, Intel Xeon).", "HSE06 single point, 4 runs (166 atoms): 437 to 1,219 s each on 16 vCPUs (AMD EPYC, Intel Xeon)."]}